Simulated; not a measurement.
{"fragment": "SiH(CH3)3", "formula": "SiC3H10", "covered_by": "F*, 12 in the cell, or 11.8 a nm²", "face": "Ru(0001)", "about": "Part of a network of reactions for the thermal atomic layer deposition of Ru on itself. The slab was cut from the crystal at rev-vdW-DF2's lattice (a = 2.711, c = 4.276 Å), and is 6.4 Å thick, with its lowest 50% of atoms held. In rev-vdW-DF2's tests of this slab with Cl, CO and an adatom, a finer k-mesh than the energies' moved an energy of adsorption by up to 0.01 eV (0.5%), a wider cell (where the site was the same) by 0.01 eV (0.6%), and more held layers by 0.07 eV (3.3%), where the percentages are of those energies' mean size.", "method": "Plane-wave PAW DFT in our DFT code. rev-vdW-DF2 made the structures and vibrations, from starts that learned potentials proposed, and r²SCAN+rVV10, optB88-vdW and RPBE are single points on those structures. optB88-vdW is close kin to rev-vdW-DF2, so their agreement shows little. RPBE has no dispersion, so it binds large fragments too weakly, to the slab and to each other. A star marks what is adsorbed. Energies are electronic, with no zero-point energy unless they say so. PET-MAD ran with D3 dispersion. The slab is Ru64, with its lowest 32 atoms held, in a cell of 1.02 nm² by 25 Å, with a dipole correction. Its k-mesh is 2×2 shifted for structures and 3×3 shifted for energies, which are extrapolated from a Gaussian smearing of 0.2 eV. Each energy had a search for lower electronic states. rev-vdW-DF2's also tested for a magnet, and the other methods have spin only where it found one. In a bond or a structure the slab's atoms are marked (s) and the layer's (l), and z is from the slab's highest atom under the layer alone. Atoms count as bonded within 1.22 times the sum of their covalent radii plus 0.1 Å, and hollows of different stacking aren't told apart. Wavenumbers are with the slab held still, so by the reduced mass the stretch of a bond to one of its atoms is too low, by up to about half where that atom is much the lighter. The layer is held still too, so the stretch of a heavy atom's bond to one of its light atoms can be several times too low. The layer's copies are spectators, and whatever the equation names is added to them. Every structure has that same count, which stay whole on the slab but are arranged anew, and its energy is taken against the layer alone, as its own search arranged it, which needn't be the lowest way. What is added can squeeze the spectators into the rest of a small cell, which can cost more than on a wide face at this coverage. Only a metal atom that is added, bare or in a complex, may bond to spectators, and not if one of its ligands is their like. Any other bond to one counts as another species, and so as another step. Whether such a layer would form, or last at a process's temperature, isn't tested here.", "the_layer_alone_in_rev-vdW-DF2": {"copies_by_their_bonds": {"F to 3 Ru": 8, "F to 1 Ru": 4}}, "known_errors": ["Against 9 binding energies of H, O and small molecules on Ru, Rh and Ir, derived from measurements, the mean absolute error was 0.33 eV (29% of the mean size) in rev-vdW-DF2, 0.49 (43%) in r²SCAN+rVV10, 0.33 (29%) in optB88-vdW and 0.29 (25%) in RPBE. In rev-vdW-DF2, all of them were too strong. RPBE's error is mostly that of NH₃ and two alkanes, which it binds too weakly or not at all. In rev-vdW-DF2, 7 differences between them of over 0.2 eV (0.61 on average) were 25% off, and 100% had the right sign. So rev-vdW-DF2 missed our pass mark (0.2 eV and 25%, with differences under 50% off and 85% right in sign). Trends between faces are barely tested. No measured case had a halogen, a precursor or a large ligand, or was on Mo or a compound.", "That check is of clean faces. Among spectators only two values were checked, water's binding among O on Ru and CO's barrier to burning among O on Rh (with 0.44 of a layer, against the measured 0.5), and the mean absolute error was 0.18 eV (20% of the mean size) in rev-vdW-DF2, 0.33 (37%) in r²SCAN+rVV10, 0.18 (21%) in optB88-vdW and 0.27 (30%) in RPBE. These are too few for a pass.", "A lower arrangement may exist. A fragment that is no step's reactant has seldom had such a start.", "Of 161 random states and tops on covered faces, a search twice as long from another seed found one lower by over 0.1 eV for 29 (18%), by 1.12 eV at most, and only a higher one for 25. It found one for 1 of the 2 that had none.", "In 14 random cases with no spin in the narrower cells, VASP's r²SCAN+rVV10 gave the saddles' heights over their two ends within 0.008 eV of this program's on average (1.0% of their mean size), and 0.04 eV at worst."], "search": "The learned potential PET-MAD relaxed 56 starts, and then 48 changes to the lowest. The starts brought the free molecule down onto the layer or into a hole in it, or took its poses from the clean face, so a lower form may lie behind a barrier. Another learned potential relaxed the lowest again. DFT relaxed 5 of the proposed structures.", "reaction": "SiH(CH3)3(g) → SiH(CH3)3*", "its_energy_eV": {"covered": {"rev-vdW-DF2": -0.89, "r²SCAN+rVV10": -0.98, "optB88-vdW": -1.03, "RPBE": 0.3, "range": "1.33 eV, 166% of their mean size (0.14 eV without RPBE)", "signs": "differ, but only by RPBE's"}}, "in_rev-vdW-DF2": {"bonded": "H to 1 Ru", "bonds_to_the_slab_Å": {"H6–Ru(s)": [1.83]}, "own_bonds_Å": {"C1–Si5": 1.86, "Si5–H6": 1.69, "Si5–C7": 1.86, "Si5–C11": 1.86}, "bader_charge_e": 0.4, "bader_charges_e": {"C1": -0.75, "Si5": 2.69, "C7": -0.74, "C11": -0.74}, "work_function_eV": {"the_layer_alone": 7.5, "with_it": 6.36}, "wavenumbers_cm-1": "45 75 91 140 159 174 184 202 215 231 243 273 584 611 641 683 688 712 751 761 820 855 858 1227 1228 1240 1376 1390 1393 1400 1407 1421 1547 2924 2929 2933 3022 3022 3024 3066 3070 3074", "to_the_nearest_spectators_Å": ["H4–F(l) 2.44", "H10–F(l) 2.54", "H3–F(l) 2.74"], "structure_Å": "C1 0.00 0.00 3.85; H2 -0.12 -0.01 4.95; H3 -1.00 0.00 3.41; H4 0.53 -0.91 3.56; Si5 0.96 1.55 3.47; H6 0.90 1.68 1.79; C7 2.74 1.46 4.02; H8 2.69 1.21 5.09; H9 3.25 2.42 3.92; H10 3.32 0.68 3.52; C11 0.16 3.07 4.16; H12 0.21 2.94 5.26; H13 -0.90 3.17 3.88; H14 0.69 3.99 3.90; Ru(s) 0.92 1.89 -0.03; F(l) -0.42 -1.90 1.54; F(l) 4.94 1.08 1.60; F(l) -3.21 -0.52 1.87"}, "notes": ["So that value says nothing of the layer's effect, and isn't given."], "run_times": ["a search for a fragment's layers with the learned potential PET-MAD (88 atoms): 1,569 s on 16 vCPUs (AMD EPYC).", "anneals by molecular dynamics, and relaxations with a learned potential, and not DFT (76 atoms): 120 s on one shared H100.", "relaxations with a learned potential, and not DFT, 2 runs (76 to 90 atoms): 1 to 2 s each on one shared H100.", "rev-vdW-DF2 relaxation of a slab in our DFT code, 9 runs (76 to 90 atoms): 44 to 296 s each on 16 vCPUs (AMD EPYC, Intel Xeon).", "rev-vdW-DF2 single point on a slab in our DFT code, with a search for lower electronic states, 4 runs (76 to 90 atoms): 115 to 426 s each on 16 vCPUs (AMD EPYC, Intel Xeon).", "a search for a fragment's poses with the learned potential PET-MAD (78 atoms): 871 s on 16 vCPUs (Intel Xeon).", "a search for a fragment's poses among spectators with the learned potential PET-MAD (90 atoms): 373 s on 16 vCPUs (AMD EPYC).", "r²SCAN+rVV10 single point on a slab in our DFT code, with a search for lower electronic states, 2 runs (76 to 90 atoms): 130 to 332 s each on 16 vCPUs (AMD EPYC, Intel Xeon).", "optB88-vdW single point on a slab in our DFT code, with a search for lower electronic states, 2 runs (76 to 90 atoms): 89 to 162 s each on 16 vCPUs (Intel Xeon).", "RPBE single point on a slab in our DFT code, with a search for lower electronic states, 2 runs (76 to 90 atoms): 51 to 93 s each on 16 vCPUs (AMD EPYC, Intel Xeon).", "rev-vdW-DF2 force constants of an adsorbate by finite differences in our DFT code, 3 runs (90 atoms): 460 to 1,627 s each on 16 vCPUs (AMD EPYC, Intel Xeon)."]}